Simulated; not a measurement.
{"formula": "Ru2Ge3", "space_group": "P-4c2", "property": "relaxed structure and ground state", "method": {"name": "MS2", "program": "VASP 6.6.1", "in_general": "The crystal is relaxed with density functional theory in VASP, a plane-wave PAW code, using MS2, a meta-GGA functional, with spin. DFT starts from a learned potential's guess (PET-MAD or PET-OMat) where that lies near the starting structure, and from the starting structure too where the guess goes far. A few collinear magnetic orders are tried wherever a moment survives, and the relaxation keeps the starting symmetry unless such an order lowers it. All this is at 0 K, for perfectly ordered crystals, without zero-point energy, spin–orbit coupling, a Hubbard U or long-range dispersion forces. VASP gives the energies, forces and stresses, and our own optimiser moves the atoms and the cell, with the stress corrected for the finite cutoff. In our tests, runs on one structure settled in states up to 0.17 eV per atom apart, and volumes were up to 8% too small."}, "structure": {"cell": {"a": 5.693, "c": 9.222}, "sites": [["Ru", "2a", 0, 0, 0.25], ["Ru", "2d", 0.5, 0.5, 0], ["Ru", "4i", 0, 0.5, 0.1243], ["Ge", "4e", 0.3276, 0.3276, 0.25], ["Ge", "8j", 0.1494, 0.2825, 0.9149]], "relaxed_in": "MS2", "starting_structure": "a calculated one from the Materials Project", "before_relaxation": {"space_group": "P-4c2", "cell": {"a": 5.739, "c": 9.28}, "sites": [["Ru", "2a", 0, 0, 0.25], ["Ru", "2d", 0.5, 0.5, 0], ["Ru", "4i", 0, 0.5, 0.1235], ["Ge", "4e", 0.3267, 0.3267, 0.25], ["Ge", "8j", 0.1515, 0.2824, 0.9144]]}}, "values": {"volume_Å3_per_atom": 14.95, "density_g_per_cm3": 9.33, "formation_energy_eV_per_atom": -0.415, "band_gap_eV": 0.45, "least_direct_gap_eV": 0.45, "magnetic_order": "none"}, "notes_on_the_results": {"notes": ["Relaxed Ru₂Ge₃: space group P-4c2, 20 atoms in the primitive cell, 14.95 Å³ per atom, 9.33 g/cm³", "Neighbours: Ru1 has 6 Ge (4 at 2.37 and 2 at 2.64 Å) and 4 Ru at 3.07 Å. Ru2 has 8 Ge (4 at 2.48 and 4 at 2.69 Å) and 4 Ru at 3.07 Å. Ru3 has 8 Ge (6 at 2.41 to 2.59 and 2 at 3.07 Å) and 4 Ru at 3.07 Å. Ge1 has 5 Ru (2 at 2.41, 1 at 2.64 and 2 at 2.69 Å) and 3 Ge (1 at 2.78 and 2 at 2.88 Å). Ge2 has 5 Ru (4 at 2.37 to 2.59 and 1 at 3.07 Å) and 4 Ge (1 at 2.88, 1 at 3.00 and 2 at 3.01 Å).", "Formation energy: −0.415 eV per atom, from hcp Ru (space group P6_3/mmc) and Ge (space group Fd-3m).", "Magnetism: no moments survive from a start with parallel spins.", "Band gap (MS2): 0.45 eV, direct, at Γ."]}, "run_times": {"this_calculation": ["VASP, MS2 single point (20 atoms, 16 k-points, spin-polarised, light settings): 11 min on 4 vCPUs (AMD EPYC).", "VASP, MS2 single point (20 atoms, 64 k-points): 6.2 min on 16 vCPUs (AMD EPYC).", "The learned potential PET-OMat, finite-difference Hessian to precondition DFT's relaxation (20 atoms): 8 s on 4 vCPUs (Intel Xeon).", "VASP, MS2 relaxation (20 atoms, 36 k-points, 3 steps): 10 min on 16 vCPUs (AMD EPYC).", "VASP, MS2 single point with band energies (20 atoms, 64 k-points, bands at 75 k-points): 19 min on 16 vCPUs (AMD EPYC).", "Together these used 10 vCPU-hours."]}}